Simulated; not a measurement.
{"material": "amorphous SiO₂/largely crystalline HfO₂ with an oxide layer of 75% Pm and 25% Mg", "family": "dipole layers between amorphous silica and largely crystalline hafnia", "design": {"dopant": "Pm", "codopant": "Mg", "share": 25}, "added_cations_1e14_per_cm2": {"Mg": 1.81, "Pm": 5.44}, "method": "Learned potentials made this structure. NEP89 quenched the two films, and PET-MAD relaxed them, and then, with every mass set to 25 u, melted the middle of the stack at 5000 K, held it at 3200 K for 4.5 ps, cooled it to 1400 K in 9 ps and then to 100 K, and relaxed it. r²SCAN in our DFT code at 500 eV (PAW, Γ point, dipole correction) then relaxed it for up to 12 steps, towards 0.12 eV/Å. Atoms tagged 0 stayed where the potentials put them, and those tagged 2 moved as one body. The undoped stacks' and crystalline oxides' values were calculated beforehand in our DFT code, with the same PAW files. A threshold shift is the vacuum step of a blank, which is the same stack with a layer of HfO₂, less this stack's. The learned potential is poor for open 4f shells, so it melted La in place of Pm, and only the DFT relaxation tells the two apart. There Pm is trivalent, with its 4f electrons held in the core, so their levels are left out of the gap.", "check_against_measurements": "This method missed its check: for six elements, differences between mean shifts were 0.32 V off, where 0.25 was allowed and predicting no change gives 0.44. That supports a large change's direction, and not its size. The other quantities are unchecked. No measured shift was compared for Pm.", "limits": "There is no silicon channel, gate metal or fixed charge, and the layer was put at the interface by hand. The potentials have no explicit long-range electrostatics. PET-MAD's energies favour large dipoles more than r²SCAN's do, so it probably exaggerates differences between layers. The slab's free faces can set its gap. The melt's height is fixed by an assumed volume for each oxide, which the added thickness mostly repeats.", "note": "This is one small glass. Its step scatters from glass to glass by 0.6 to 1.2 V, depending on the layer, so only the mean of many is a prediction. A state's shares are as our DFT code divides it among the atoms, and another division would give other shares.", "caution": "Some of these results are doubtful; see the notes after them.", "zero_of_the_shifts": "The blank only adds HfO₂ to HfO₂, which should shift nothing, yet its vacuum step lies 0.26 ± 0.05 V from that of the stack with no layer, for an unknown cause. So the zero of these shifts is unsure by about that much, and those from the blank were mostly more negative than the measured ones.", "threshold_shift_of_all_cells_V": {"mean": -0.619, "standard_error": 0.078, "cells": 128, "mean_from_the_stack_with_no_layer": -0.355}, "r2SCAN": {"vacuum_step_hafnia_less_silica_eV": -0.47, "slab_gap_eV": 4.018, "highest_filled_state_shares": {"O": 0.94, "Si": 0.0, "Hf": 0.06, "Pm": 0.0, "Mg": 0.0}, "lowest_empty_state_shares": {"O": 0.4, "Si": 0.0, "Hf": 0.58, "Pm": 0.01, "Mg": 0.0}, "threshold_shift_V": 0.016, "largest_force_left_eV_per_angstrom": 0.048, "dopants": {"Mg": {"effective_coordination_number": 5.2, "oxygen_bond_angstrom": 2.1, "share_of_its_oxygens_on_Si": 0.55, "share_of_its_oxygens_on_Hf": 0.55}, "Pm": {"effective_coordination_number": 5.77, "oxygen_bond_angstrom": 2.378, "share_of_its_oxygens_on_Si": 0.43, "share_of_its_oxygens_on_Hf": 0.68}}, "Si_O_Si_bridges": 41, "oxygens_on_one_Si": 14, "O_O_bonds": 0}, "structure_from_the_learned_potentials": {"cell_angstrom": [10.5, 10.5, 29.0], "elements": "O O Si Si Si O O O Si O O Si O O Si O Si O Si Si O O O O O Si O Si O O O O Si O Si Si O O Si O O O O Si O O O O O O Si O O Si O O O O O O Si O Si O Si Si O O O Si Si O O O O O O O Hf O O Hf O Hf O Hf Hf O Hf O Hf Hf O O Hf O O O Hf O O O O O O Hf O O Hf O O Hf O O Hf O Hf O Hf O Hf Hf Hf O Hf O Hf O O O Hf O O O O O O O O O Hf O O Hf Pm O Mg O O O Pm Pm O O O O Pm O O Pm Pm O Mg", "tags": "1110001110011001101110100001111000000010001001111010111100111110101110002211112111212211122112112221222112211121111121111221221112121211221111121111111111111111111", "positions_angstrom": [[7.153, 6.401, 11.512], [2.863, 1.73, 16.484], [0.645, 5.925, 11.035], [5.177, 0.056, 6.837], [10.236, 8.836, 7.223], [8.065, 0.122, 8.537], [2.592, 3.251, 12.637], [1.194, 8.164, 14.04], [4.411, 8.072, 11.706], [1.141, 4.42, 7.617], [4.697, 5.555, 5.657], [1.286, 2.984, 11.747], [2.233, 8.947, 16.394], [2.021, 5.082, 5.252], [1.091, 3.98, 6.051], [1.757, 6.49, 12.061], [5.812, 5.501, 11.65], [6.965, 6.523, 6.8], [8.998, 9.923, 9.697], [4.64, 4.11, 9.23], [1.087, 6.215, 9.493], [5.476, 10.496, 8.4], [8.091, 6.661, 9.19], [4.266, 1.364, 6.438], [8.49, 2.088, 6.808], [3.159, 6.142, 5.783], [2.283, 10.496, 5.467], [4.897, 10.195, 9.902], [0.446, 4.35, 11.36], [9.561, 0.359, 10.863], [5.569, 4.358, 10.526], [9.384, 10.019, 6.427], [2.674, 8.983, 5.981], [4.204, 9.258, 6.558], [2.622, 1.268, 6.451], [8.585, 3.684, 6.464], [8.774, 4.814, 7.644], [2.877, 6.382, 7.37], [2.821, 1.624, 9.376], [6.706, 0.15, 6.231], [2.934, 7.616, 5.099], [1.292, 8.655, 6.812], [3.397, 6.998, 14.325], [8.154, 0.487, 6.958], [1.854, 2.555, 5.872], [8.179, 8.767, 10.56], [3.223, 4.863, 9.383], [5.892, 2.733, 14.63], [4.136, 2.565, 9.085], [9.471, 7.399, 7.031], [5.832, 10.189, 12.731], [7.084, 4.106, 5.873], [5.942, 4.73, 13.047], [8.169, 9.928, 14.59], [1.697, 2.286, 10.306], [4.495, 4.873, 16.518], [10.009, 3.853, 5.618], [5.543, 4.683, 8.02], [4.717, 8.606, 10.185], [9.758, 6.748, 11.291], [8.302, 7.159, 10.68], [7.602, 4.662, 15.082], [1.914, 6.724, 13.669], [2.164, 1.002, 8.01], [6.926, 3.749, 13.904], [2.068, 5.464, 8.433], [0.299, 2.021, 12.599], [3.405, 0.32, 10.131], [5.747, 0.282, 11.192], [8.352, 6.4, 7.663], [6.032, 5.204, 6.547], [10.206, 9.215, 8.804], [9.463, 3.406, 22.257], [1.957, 10.267, 21.638], [10.109, 1.897, 20.454], [2.327, 3.547, 18.243], [7.298, 0.071, 13.269], [2.915, 8.239, 20.118], [3.4, 8.667, 22.086], [4.749, 6.948, 18.389], [10.039, 5.141, 16.726], [3.409, 9.043, 14.644], [10.041, 8.751, 23.901], [5.986, 3.835, 20.89], [1.988, 1.672, 23.563], [3.168, 1.631, 21.9], [8.861, 8.938, 18.622], [5.124, 5.813, 20.975], [9.12, 1.257, 17.193], [4.217, 3.449, 22.053], [8.774, 1.488, 22.052], [0.777, 0.293, 19.998], [7.149, 8.177, 17.911], [6.898, 4.823, 22.797], [5.982, 0.06, 20.96], [10.484, 1.746, 15.703], [9.854, 7.101, 22.016], [7.3, 7.814, 23.828], [6.025, 6.687, 22.876], [2.14, 0.18, 14.449], [9.968, 10.242, 21.762], [1.592, 3.623, 21.763], [2.068, 8.719, 23.716], [6.954, 2.031, 21.243], [5.666, 8.561, 12.67], [0.714, 6.993, 23.476], [1.811, 6.883, 21.778], [2.209, 1.827, 20.145], [6.164, 7.579, 19.794], [2.441, 5.239, 20.081], [1.98, 5.098, 23.786], [3.631, 1.807, 18.47], [7.784, 4.536, 20.234], [8.583, 3.113, 17.662], [1.403, 0.4, 16.476], [5.262, 9.412, 19.232], [8.807, 5.311, 22.018], [7.754, 0.432, 15.837], [1.052, 3.502, 19.809], [9.69, 7.013, 18.494], [1.057, 6.979, 19.809], [3.111, 5.244, 22.077], [0.6, 3.455, 23.457], [0.253, 8.896, 19.641], [8.47, 8.61, 22.423], [9.983, 1.49, 23.745], [3.48, 8.615, 18.119], [0.42, 1.259, 18.194], [2.587, 10.463, 18.443], [7.467, 10.404, 22.421], [3.652, 5.19, 18.265], [10.004, 5.281, 23.798], [5.297, 1.345, 17.517], [5.484, 8.459, 21.639], [7.497, 6.898, 21.394], [4.645, 1.422, 20.249], [4.029, 6.834, 23.138], [4.395, 0.091, 22.324], [4.772, 8.914, 16.315], [7.741, 9.021, 20.345], [8.868, 5.063, 18.39], [7.964, 0.287, 18.501], [10.326, 5.127, 20.049], [0.775, 10.34, 23.351], [3.652, 2.242, 14.366], [1.051, 5.626, 14.487], [6.271, 10.128, 17.39], [3.157, 8.836, 12.38], [4.93, 3.781, 19.059], [10.027, 9.631, 16.998], [0.904, 10.017, 12.495], [0.305, 7.314, 16.232], [4.515, 6.466, 11.644], [8.163, 3.02, 13.173], [4.696, 0.129, 13.803], [7.106, 5.566, 17.765], [10.009, 3.838, 14.782], [7.836, 8.408, 14.995], [2.079, 6.871, 18.025], [6.288, 3.355, 16.937], [6.262, 6.878, 16.037], [9.594, 10.247, 13.872], [8.88, 1.319, 12.492]]}, "structure_after_r2SCAN": {"cell_angstrom": [10.5, 10.5, 29.0], "elements": "O O Si Si Si O O O Si O O Si O O Si O Si O Si Si O O O O O Si O Si O O O O Si O Si Si O O Si O O O O Si O O O O O O Si O O Si O O O O O O Si O Si O Si Si O O O Si Si O O O O O O O Hf O O Hf O Hf O Hf Hf O Hf O Hf Hf O O Hf O O O Hf O O O O O O Hf O O Hf O O Hf O O Hf O Hf O Hf O Hf Hf Hf O Hf O Hf O O O Hf O O O O O O O O O Hf O O Hf Pm O Mg O O O Pm Pm O O O O Pm O O Pm Pm O Mg", "tags": "1110001110011001101110100001111000000010001001111010111100111110101110002211112111212211122112112221222112211121111121111221221112121211221111121111111111111111111", "positions_angstrom": [[7.151, 6.465, 11.506], [3.02, 1.988, 16.233], [0.675, 6.014, 10.989], [5.177, 0.056, 6.837], [10.236, 8.836, 7.223], [8.065, 0.122, 8.537], [2.775, 3.314, 12.515], [1.219, 8.37, 13.91], [4.443, 8.139, 11.679], [1.141, 4.42, 7.617], [4.697, 5.555, 5.657], [1.422, 3.075, 11.696], [2.382, 9.207, 16.197], [2.021, 5.082, 5.252], [1.091, 3.98, 6.051], [1.794, 6.697, 11.926], [5.816, 5.553, 11.621], [6.965, 6.523, 6.8], [9.028, 9.954, 9.7], [4.64, 4.126, 9.227], [1.072, 6.259, 9.431], [5.476, 10.496, 8.4], [8.076, 6.692, 9.179], [4.266, 1.364, 6.438], [8.49, 2.088, 6.808], [3.159, 6.142, 5.783], [2.283, 10.496, 5.467], [4.924, 10.221, 9.891], [0.571, 4.448, 11.369], [9.651, 0.395, 10.83], [5.572, 4.406, 10.507], [9.384, 10.019, 6.427], [2.674, 8.983, 5.981], [4.204, 9.258, 6.558], [2.622, 1.268, 6.451], [8.585, 3.684, 6.464], [8.774, 4.814, 7.644], [2.877, 6.382, 7.37], [2.855, 1.651, 9.35], [6.706, 0.15, 6.231], [2.934, 7.616, 5.099], [1.292, 8.655, 6.812], [3.427, 7.199, 14.187], [8.154, 0.487, 6.958], [1.854, 2.555, 5.872], [8.196, 8.81, 10.56], [3.214, 4.866, 9.388], [6.087, 2.865, 14.648], [4.17, 2.579, 9.041], [9.471, 7.399, 7.031], [5.965, 10.271, 12.64], [7.084, 4.106, 5.873], [5.964, 4.736, 12.985], [8.346, 10.009, 14.464], [1.74, 2.367, 10.236], [4.748, 5.23, 16.285], [10.009, 3.853, 5.618], [5.543, 4.683, 8.02], [4.775, 8.63, 10.156], [9.753, 6.758, 11.254], [8.306, 7.202, 10.665], [7.71, 4.904, 14.962], [1.945, 6.94, 13.532], [2.164, 1.002, 8.01], [7.056, 3.892, 13.852], [2.068, 5.464, 8.433], [0.442, 2.096, 12.513], [3.441, 0.366, 10.137], [5.853, 0.322, 11.1], [8.352, 6.4, 7.663], [6.032, 5.204, 6.547], [10.206, 9.215, 8.804], [9.668, 3.694, 21.999], [2.162, 10.554, 21.38], [10.33, 2.2, 20.202], [2.516, 3.834, 17.969], [7.442, 0.12, 13.147], [3.107, 8.525, 19.869], [3.605, 8.955, 21.829], [4.917, 7.234, 18.161], [10.222, 5.395, 16.565], [3.548, 9.234, 14.477], [10.247, 9.038, 23.644], [6.174, 4.104, 20.645], [2.193, 1.959, 23.305], [3.374, 1.918, 21.642], [9.044, 9.208, 18.372], [5.329, 6.098, 20.728], [9.245, 1.533, 16.963], [4.422, 3.736, 21.795], [8.979, 1.775, 21.795], [0.979, 0.576, 19.739], [7.32, 8.472, 17.665], [7.103, 5.11, 22.54], [6.19, 0.348, 20.701], [10.594, 2.028, 15.476], [10.059, 7.388, 21.758], [7.505, 8.101, 23.57], [6.23, 6.974, 22.619], [2.304, 0.412, 14.231], [10.173, 10.529, 21.504], [1.798, 3.91, 21.506], [2.274, 9.006, 23.459], [7.152, 2.311, 20.987], [5.675, 8.651, 12.676], [0.919, 7.281, 23.219], [2.016, 7.17, 21.52], [2.407, 2.126, 19.881], [6.357, 7.848, 19.546], [2.642, 5.523, 19.822], [2.185, 5.385, 23.528], [3.825, 2.096, 18.206], [7.984, 4.783, 20.005], [8.671, 3.389, 17.37], [1.535, 0.664, 16.224], [5.445, 9.71, 18.97], [9.012, 5.598, 21.76], [7.909, 0.521, 15.688], [1.256, 3.794, 19.564], [9.848, 7.281, 18.269], [1.228, 7.258, 19.58], [3.316, 5.531, 21.82], [0.805, 3.743, 23.2], [0.452, 9.172, 19.389], [8.675, 8.897, 22.165], [10.189, 1.778, 23.487], [3.664, 8.91, 17.899], [0.553, 1.503, 17.934], [2.767, 10.76, 18.206], [7.672, 10.691, 22.163], [3.806, 5.488, 17.986], [10.209, 5.568, 23.54], [5.506, 1.67, 17.281], [5.689, 8.746, 21.382], [7.701, 7.175, 21.136], [4.848, 1.725, 20.0], [4.235, 7.121, 22.88], [4.6, 0.378, 22.067], [4.943, 9.116, 16.085], [7.927, 9.283, 20.099], [9.026, 5.331, 18.192], [8.174, 0.575, 18.336], [10.513, 5.411, 19.825], [0.981, 10.628, 23.093], [3.89, 2.362, 14.197], [1.087, 5.841, 14.342], [6.448, 10.424, 17.16], [3.202, 8.993, 12.267], [5.11, 4.084, 18.796], [10.209, 9.842, 16.747], [1.026, 10.216, 12.428], [0.507, 7.552, 16.095], [4.532, 6.532, 11.643], [8.317, 3.182, 13.139], [4.842, 0.322, 13.66], [7.266, 5.883, 17.633], [10.072, 4.123, 14.701], [8.039, 8.479, 14.836], [2.232, 7.132, 17.773], [6.428, 3.719, 16.798], [6.417, 7.155, 15.944], [9.752, 10.401, 13.767], [9.034, 1.46, 12.457]]}, "notes_on_the_results": {"known_limit": "Where our DFT code holds a lanthanide's 4f shell in the core, it uses pslibrary's PAW files with an added f projector. That projector was set by agreement with VASP, so a repeat in VASP isn't wholly independent. "}, "run_times": ["melt and quench of 2 cells with the learned potential PET-MAD, 64 runs (163 atoms): 2,687 to 6,973 s each on 4 vCPUs (AMD EPYC, Intel Xeon).", "r²SCAN relaxation in our DFT code, 128 runs (163 atoms): 160 to 1,145 s each on 16 vCPUs (AMD EPYC, Intel Xeon).", "HSE06 single point in our DFT code, 4 runs (163 atoms): 549 to 961 s each on 16 vCPUs (AMD EPYC, Intel Xeon)."]}